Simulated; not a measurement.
{"formula": "SrLu2O4", "space_group": "Pnma", "property": "point defect", "of": {"defect": "N on O's site", "site": ["O", "4c", 0.2902, 0.25, 0.8306]}, "method": {"name": "r²SCAN supercell at one k-point, searched from several starting structures in PBEsol, corrected for its size, and set against HSE06's band edges", "program": "VASP 6.6.1, with our DFT code for the band edges and the permittivity, and pydefect 0.10.1 for the correction", "known_error": "Twenty-four acceptors' levels were 0.26 eV from measured ones on average, and mostly too deep; formation energies were 0.5 eV off for Schottky and Frenkel pairs, nearly all in halides, and a like calculation of neutral oxygen vacancies was 0.8 eV off."}, "notes": ["Each charge's spin was chosen at a k-point that splits degenerate levels, and in PBEsol unless another came close there, so a higher one may be the true one. Only the nearest neighbours are listed, so longer bonds may be left out.", "The remaining notes are on the crystal's structure and ground state.", "The gap in r²SCAN is typically 20 to 30% too narrow, by our tests."], "caution": "Some of these results are doubtful; see the notes after them.", "structure": {"cell": {"a": 9.965, "b": 3.331, "c": 11.73}, "sites": [["Sr", "4c", 0.2462, 0.25, 0.1508], ["Lu", "4c", 0.0739, 0.25, 0.3883], ["Lu", "4c", 0.0786, 0.25, 0.8912], ["O", "4c", 0.0757, 0.25, 0.5762], ["O", "4c", 0.2902, 0.25, 0.8306], ["O", "4c", 0.3776, 0.25, 0.521], ["O", "4c", 0.4816, 0.25, 0.2832]], "relaxed_in": "r²SCAN", "starting_structure": "a calculated one from the Open Quantum Materials Database"}, "values": {"stable_charges": null, "transition_levels": null, "formation_energy_with_fermi_level_at_valence_band_top_eV": null, "formation_energy_with_fermi_level_in_mid_gap_eV": null}, "ground_state": {"method": "r²SCAN", "program": "our DFT code", "energy_above_hull_meV_per_atom": 0, "magnetic_order": "none"}, "notes_on_the_results": {"notes": ["Charges from +3 to −1 were calculated, in a supercell of 84 atoms whose images lie 10.0 Å apart. There, at one mean-value k-point, away from Γ, VASP relaxed 21 defect structures with PBEsol, and then, with r²SCAN, the best at each charge that the defect held. A relaxation stops, often at its first step in the second functional, once it is predicted to gain under 4 meV more in the first or 8 meV in the second, and that gain is counted. One that runs out of steps may have up to 50 meV left. The size correction (after Kumagai and Oba) uses a static permittivity of 15.9 to 17.7 by axis. Of three sites it is on the one that is lowest at a charge of −1, by 0.22 and 0.38 eV in PBEsol. Its other charges were started only there, and on another site its levels may differ. Of the four sites that O has, only three were calculated.", "The band edges are HSE06's, by our DFT code, 5.3 eV apart. Aligned by the mean electrostatic potential, HSE06's valence-band top lies 0.94 eV below r²SCAN's, and its conduction-band bottom 0.30 eV above r²SCAN's, whose gap is 4.06 eV with the supercell's settings. Unless it is said below, a deep level stays put while those edges move, so its depth changes by that edge's shift.", "The defect's levels aren't settled, since r²SCAN puts Lu's 4f levels so high that they make much of the valence-band top, and would take a hole that belongs elsewhere.", "What follows is what came out all the same, and none of it is settled. As the Fermi level rises through the gap, the defect's charge goes from +3 to +1, then 0, then −1. (+3/+1) lies 0.66 eV above the valence-band top and 4.65 eV below the conduction-band bottom. It takes more than one electron at once (negative U), and there the charge +2 lies 0.33 eV higher. (+1/0) lies 0.95 eV above the valence-band top and 4.35 eV below the conduction-band bottom. (0/−1) lies 2.00 eV above the valence-band top and 3.30 eV below the conduction-band bottom.", "At a charge of −1, it has 3 Lu at 2.20 Å and 2 Sr at 2.65 Å, where O had 3 Lu at 2.23 to 2.25 Å and 2 Sr at 2.71 Å. At a charge of 0, with one unpaired electron and 68% of the atoms' spin on one N, it has 3 Lu at 2.26 to 2.31 Å and 2 Sr at 2.70 Å, where O had 3 Lu at 2.23 to 2.25 Å and 2 Sr at 2.71 Å. At a charge of +1, with two unpaired electrons and 56% of the atoms' spin on one N, it has 3 Lu at 2.32 to 2.35 Å and 2 Sr at 2.75 Å, where O had 3 Lu at 2.23 to 2.25 Å and 2 Sr at 2.71 Å. At a charge of +3, with two unpaired electrons and 82% of the atoms' spin on one N and one O, it has 1 O at 1.30 Å and 2 Sr at 2.60 Å, where O had 3 Lu at 2.23 to 2.25 Å and 2 Sr at 2.71 Å (of which 3 Lu are now 2.46 to 2.68 Å away), and lies 0.4 Å off the site, and one O atom has moved 2.7 Å towards the defect's site.", "Formation energy, not settled: 1.41 eV with the Fermi level in mid-gap (−0.21 eV at the valence-band top and −1.24 eV at the conduction-band bottom), under the conditions of growth that favour the defect most, with chemical potentials, counted from the elements at 0 K, of −1.03 eV for N and −4.42 eV for O, in equilibrium with N₂ gas at 1000 K and 1 bar, solid SrO from the Materials Project and solid LuN from the Materials Project. Where the energy is below zero, the defect would form until it had moved the Fermi level.", "At a charge of 0 the defect can capture an electron from the conduction-band bottom, which frees 3.30 eV. Its luminescence isn't settled, since its levels aren't, so these numbers are only for information. The atoms then move, by 2.6 amu^½ Å in mass-weighted distance, and give 1.00 eV to phonons, so the emission peaks at 2.31 eV. Of that relaxation, 0.36 eV is the correction for the cell's size, mostly for the ions' polarisation beyond it. The motion and its forces are only those within the cell. By the forces that set off that motion, the phonons' mean energy is 48 meV, and so the Huang–Rhys factor is 21. That makes the band 0.52 eV wide at half its height in the cold, and 0.60 eV at 300 K. The two states' parabolas cross 1.3 eV up, which is the classical barrier to capture without light. Any error in HSE06's gap passes into these energies.", "The remaining notes are on the crystal's structure and ground state.", "Learned potentials relaxed some other structures of this formula and put them higher, and DFT didn't calculate them, so one may still be lower."]}, "run_times": {"this_property": ["Our DFT code, r²SCAN single point (28 atoms, 24 k-points): 17 s on 4 vCPUs (AMD EPYC).", "Our DFT code, HSE06 single point (28 atoms, 12 k-points): 86 s on 16 vCPUs (AMD EPYC).", "Our DFT code, r²SCAN single point with band energies (28 atoms, 48 k-points, bands at 4 k-points): 30 s on 4 vCPUs (AMD EPYC).", "Our DFT code, r²SCAN DFPT Γ-point phonons, permittivity and Born charges with their ground state (28 atoms, 24 k-points, further k-points of its own for the field's response): 2.2 min on 16 vCPUs (AMD EPYC).", "pydefect, finite-size charge corrections, 25 runs: 2 to 3 s each on 4 vCPUs, summing to 62 s.", "Its runs, timed or not, include those on the perfect crystal, and any on an element, but not those behind its hull of competing phases."]}}